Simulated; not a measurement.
{"step": "Ge• + H₂ → Ge–H + H", "site": "a dangling bond on Ge, backed by two Ge and one O", "place": "0.4 Å into the Ge from interface 2, the lower (001) face of Ge under HfO₂", "stack": "HfO₂ on Ge(001)", "series": ["a molecule that passivates one dangling bond and frees an H atom (at H105, a dangling bond on Ge, backed by two Ge and one O) in a stack of HfO₂ on Ge(001), by the molecule", "the step X• + H₂ → X–H + H (X is the site's own atom), at the dangling bonds in a stack of HfO₂ on Ge(001)"], "model": "The clean cell has 215 atoms and is 11.4 × 11.4 Å in the plane. It repeats 15 Å of Ge and 13 Å of amorphous HfO₂, with no vacuum. The cell is a periodic stack of 15 Å of Ge(001), at its own r²SCAN lattice in the plane, and 13 Å of amorphous HfO₂, of about 10.0 g/cm³. The channel's two faces have 24 Ge–O and 4 Ge–H bonds, and 2 Ge–Ge between their own atoms. The film has just enough oxygen to close every shell. The learned potentials NEP89 and PET-MAD melted the film and cooled it over about 160 ps, with restraints that kept the faces' chosen bonds, the layers and a small dipole, and kept it from crystallising. It was chosen from several such quenches for a clean gap and a weak field in the channel, in r²SCAN. r²SCAN made and undid 12 defects in it, to let it settle, and relaxed its atoms and its period. A real interface has many local structures, and this is only one model.", "method": "Plane-wave PAW DFT in our DFT code, with waves that fade out about a cutoff of 510 eV and end at 561, the one k-point (¼, ¼, ¼) and 0.01 eV of Gaussian smearing. A model of springs sketched routes for this step, with its possible partners and the sides from which they meet. A learned potential followed those, and proposed 4 routes. The meta-GGA r²SCAN took a single point at each one's top, and relaxed the ends of the lowest 2, with all atoms free in a fixed lattice. It ran a climbing-image nudged elastic band of five inner images on 1 of them. The screened hybrid HSE06 then relaxed that route's ends and band again. The values in the double range-separated hybrid HISS and the long-range corrected hybrid LC-ωPBE are single points on HSE06's structures. The values in r²SCAN+rVV10 and the GGA RPBE are single points on r²SCAN's structures. The periodic images of each stage's fitted dipole are removed by this study's own model of layered dielectrics. Every functional's start, top and end were solved with a search for lower electronic states. This is one step at one site of one model, and another mechanism can be lower. The energies have no vibrations, tunnelling or temperature.", "known_errors": "Against 10 measured activation energies of H₂'s reaction with dangling bonds and of the H's loss, with zero-point terms, HSE06 was 0.35 eV off on average (16% of their size). That missed our marks, but beat predicting no change between like cases. The others' mean misses were: HISS 0.36 eV (17%), r²SCAN 0.39 eV (18%). At the Si and Ge of a channel, its barriers counted from H₂ in the gas were on average 0.33 eV too low (21%), and its energies to free an H atom 0.48 eV too high (18%). Some of the measured barriers count from H₂ dissolved in the oxide, which could move that first error by 0.1 eV (6%) either way. Those are all in Si, SiGe, SiC or SiO₂, and no other material's, passivant's or step's energy was checked. In 162 cases drawn at random, a wider search from another seed found a top over 0.1 eV lower in r²SCAN for 11, by up to 1.05 eV (65% of its barrier). In 124 cases, VASP's r²SCAN barrier on the same structures differed by 0.01 eV on average (0.9%). A site alone was relaxed once from the clean stack's structure, with no search for lower forms. ", "notes": ["In HSE06 and r²SCAN the H that is given off ends bonded to O168, and not as a free atom.", "In HSE06 and r²SCAN the start lies under 0.03 eV below the top, and so is hardly a minimum.", "In r²SCAN the path from the start has to climb at least 0.63 eV out of a well past the top, which is more than its barrier. So no rate is given that way.", "In r²SCAN the path passes a well of at least 0.63 eV, so it is more than one step, and only one of its tops was climbed.", "In HSE06, HISS, LC-ωPBE, r²SCAN, r²SCAN+rVV10 and RPBE the end has an electron in the stack's own bands, or on atoms further from the site. Its energy then may depend on this thin cell, so no barrier or reaction energy uses it."], "conventions": "The reaction energy is the end's less the start's. Each is this route's own local minimum, with the reactants or the products side by side, and their lowest form can lie well under it. Atoms keep their numbers in the clean stack, but for added ones and the site's own H, which follow those, and z runs across the layers. Each near atom is given in one periodic image, so a bond may cross the cell's edge. An IAO charge is an atom's charge in our DFT code's intrinsic atomic orbitals.", "bonds_in_HSE06": {"broken": ["Hf147–H217", "H216–H217"], "formed": ["Ge3–H216", "O168–H217"]}, "barrier_eV": {"HSE06": 0.02, "HISS": 0.02, "LC-ωPBE": 0.01, "r²SCAN": 0.02, "r²SCAN+rVV10": 0.02, "RPBE": 0.02}, "eV over the neutral dangling bond alone and H₂ in the gas": {"start": {"HSE06": 0.87, "HISS": 0.81, "LC-ωPBE": 0.84, "r²SCAN": 0.79, "r²SCAN+rVV10": 0.67, "RPBE": 1.2}, "top": {"HSE06": 0.89, "HISS": 0.83, "LC-ωPBE": 0.85, "r²SCAN": 0.81, "r²SCAN+rVV10": 0.69, "RPBE": 1.23}}, "eV over the neutral passivated site alone and a free H atom": {"start": {"HSE06": -0.63, "HISS": -0.55, "LC-ωPBE": -0.38, "r²SCAN": -0.84, "r²SCAN+rVV10": -0.92, "RPBE": -0.71}, "top": {"HSE06": -0.62, "HISS": -0.53, "LC-ωPBE": -0.37, "r²SCAN": -0.81, "r²SCAN+rVV10": -0.9, "RPBE": -0.69}}, "reaction_energy_between_the_separated_parts_eV": {"HSE06": 1.5, "HISS": 1.36, "LC-ωPBE": 1.22, "r²SCAN": 1.62, "r²SCAN+rVV10": 1.59, "RPBE": 1.91}, "agreement_of_the_functionals": {"spread_of_the_barrier": "0.01 eV, where HSE06's barrier is 0.02 eV"}, "paths": {"HSE06": {"distance_along_it_angstrom": [0.0, 0.71, 2.67, 3.08, 4.19, 5.5, 7.14], "uncorrected_energy_eV": [0.0, 0.02, -0.27, -0.28, -0.26, -0.26, -1.8], "lengths_angstrom": {"Ge3–H216": [3.49, 3.1, 2.45, 2.43, 2.34, 2.06, 1.52], "Hf147–H217": [2.27, 2.35, 3.01, 3.21, 2.91, 3.16, 3.36], "O168–H217": [2.53, 2.53, 2.52, 2.29, 2.7, 1.55, 0.96], "H216–H217": [0.76, 0.76, 0.77, 0.88, 0.75, 0.82, 1.61]}}, "r²SCAN": {"distance_along_it_angstrom": [0.0, 0.75, 2.33, 3.44, 4.39, 5.62, 7.16], "uncorrected_energy_eV": [0.0, 0.02, -0.83, -0.29, -0.2, -0.33, -1.7], "lengths_angstrom": {"Ge3–H216": [3.45, 3.03, 2.54, 2.44, 2.57, 1.95, 1.52], "Hf147–H217": [2.28, 2.38, 3.15, 3.09, 2.95, 3.16, 3.29], "O168–H217": [2.55, 2.55, 2.22, 2.57, 2.46, 1.35, 0.97], "H216–H217": [0.75, 0.76, 1.14, 0.77, 0.74, 0.92, 1.61]}}}, "hydrogen's_vibrations_in_r²SCAN": {"moving_atoms_with_all_others_held": ["H216", "H217"], "harmonic_modes_per_cm": {"start": [338, 486, 557, 848, 1028, 4149], "top": ["205i", 420, 684, 801, 883, 4117], "end": [323, 574, 673, 871, 2157, 3552], "H₂ in the gas": [4437]}, "zero_point_energy_to_add_eV": {"barrier": {"H": -0.031, "D": -0.022}, "top_over_H₂_in_the_gas": {"H": 0.15, "D": 0.11}, "reverse_barrier": {"H": -0.077, "D": -0.055}, "reaction_energy": {"H": 0.046, "D": 0.033}}}, "electrons_in_HSE06": {"gap of Ge, eV": 0.67, "start": {"iao_charges": {"H216": 0.04, "H217": 0.01, "Ge3": 0.53}, "hirshfeld_spins": {"Ge3": 0.45, "Ge11": 0.1, "Ge16": 0.08}, "localised orbitals over the valence edge of Ge": [{"eV": 0.48, "spin": "down", "filling": 0.0, "largest_shares": {"Ge3": 0.31, "Ge11": 0.1, "Ge16": 0.09}}]}, "top": {"iao_charges": {"H216": 0.03, "H217": -0.01, "Ge3": 0.53}, "hirshfeld_spins": {"Ge3": 0.44, "Ge11": 0.1, "Ge16": 0.08}, "localised orbitals over the valence edge of Ge": [{"eV": 0.53, "spin": "down", "filling": 0.0, "largest_shares": {"Ge3": 0.3, "Ge11": 0.1, "Ge16": 0.09}}]}, "end": {"iao_charges": {"H216": -0.07, "H217": 0.37, "Ge3": 0.52}, "hirshfeld_spins": {"Ge19": 0.04, "Ge30": 0.03, "Ge16": 0.03, "Ge49": 0.03}}}, "ends_in_HSE06": {"start": [{"atom": "H216", "bonds_angstrom": {"H217": 0.757}}, {"atom": "H217", "bonds_angstrom": {"H216": 0.757, "Hf147": 2.27}, "bond_angles_degrees": [87.7]}, {"atom": "Ge3", "bonds_angstrom": {"O100": 1.901, "Ge11": 2.53, "Ge16": 2.548}, "bond_angles_degrees": [103.1, 104.4, 113.0]}], "end": [{"atom": "H216", "bonds_angstrom": {"Ge3": 1.524}}, {"atom": "H217", "bonds_angstrom": {"O168": 0.964}}, {"atom": "Ge3", "bonds_angstrom": {"H216": 1.524, "O100": 1.878, "Ge11": 2.467, "Ge16": 2.481}, "bond_angles_degrees": [95.1, 106.3, 111.0, 111.3, 115.0, 117.4]}]}, "near_atoms_in_HSE06_angstrom": {"start": {"H217": [0.08, -0.26, -0.42], "H216": [0.81, -0.22, -0.23], "O114": [-1.41, 0.93, -0.81], "Hf147": [0.38, 1.6, -1.67], "O168": [2.22, -0.91, 0.78], "O209": [-0.54, -2.46, 1.06], "O161": [2.22, 1.51, -0.77], "Hf149": [1.29, -2.6, 0.38], "O213": [0.04, 2.93, 0.01], "Ge3": [-0.59, 0.02, 2.96], "O164": [0.63, 0.04, -3.01], "O215": [0.46, -2.58, -1.56], "Hf185": [-1.92, 2.41, 0.45], "O157": [-2.0, -1.79, -1.73], "O100": [-1.72, 1.46, 2.42], "Hf127": [-3.22, -0.04, -1.49], "Hf112": [-2.17, -2.86, -0.04], "Hf131": [-0.58, -1.58, -3.19], "Hf182": [3.54, 0.59, 0.5], "O212": [-3.44, -1.27, 0.34], "O104": [3.24, 1.68, 2.16], "O138": [4.44, -0.77, -0.77], "O106": [2.31, -3.53, 1.85], "Ge11": [1.01, 1.12, 4.58], "Ge16": [-1.81, -1.72, 4.36], "Ge6": [-2.91, 2.62, 3.31]}, "top, those over 0.1 Å from the start": {"H217": [0.0, 0.0, 0.0], "H216": [0.74, -0.05, 0.17]}, "end, those over 0.1 Å from the start": {"H217": [1.25, -0.2, 1.04], "H216": [-0.15, -0.35, 1.83], "O114": [-1.2, 0.76, -0.66], "O168": [1.94, -0.71, 0.6], "O209": [-0.5, -2.63, 1.03], "Hf149": [1.26, -2.67, 0.31], "Ge3": [-0.67, 0.13, 3.18], "Hf185": [-1.84, 2.34, 0.48], "Hf182": [3.68, 0.74, 0.41], "O104": [3.16, 1.66, 2.1], "O138": [4.35, -0.81, -0.76], "O106": [2.48, -3.24, 1.79]}}, "run_times": ["r²SCAN relaxation in our DFT code (215 atoms): 202 s on 16 vCPUs (AMD EPYC).", "r²SCAN single point with a search for lower states in our DFT code, 5 runs (214 to 216 atoms): 174 to 357 s each on 32 vCPUs (AMD EPYC).", "sketches of the reaction's routes from a model of springs: 4 s on 2 vCPUs (AMD EPYC).", "searches for saddles and their ends with a learned potential, and not DFT (216 atoms): 65 s on one shared H100.", "r²SCAN single point in our DFT code, 4 runs (216 atoms): 160 to 360 s each on 16 vCPUs (AMD EPYC, Intel Xeon).", "r²SCAN relaxation of a reaction's end in our DFT code, 5 runs (214 to 216 atoms): 302 to 1,053 s each on 16 vCPUs (Intel Xeon).", "r²SCAN elastic band in our DFT code (216 atoms): 2,822 s on 32 vCPUs (AMD EPYC).", "HSE06 relaxation in our DFT code (215 atoms): 27 s on one H200.", "HSE06 single point with a search for lower states in our DFT code, 5 runs (214 to 216 atoms): 54 to 91 s each on one H200.", "HSE06 relaxation of a reaction's end in our DFT code, 3 runs (214 to 216 atoms): 33 to 47 s each on one H200.", "HSE06 elastic band in our DFT code (216 atoms): 479 s on one H200.", "HISS single point with a search for lower states in our DFT code, 5 runs (214 to 216 atoms): 70 to 97 s each on one H200.", "RPBE single point with a search for lower states in our DFT code, 5 runs (214 to 216 atoms): 136 to 416 s each on 32 vCPUs (AMD EPYC, Intel Xeon).", "r²SCAN+rVV10 single point with a search for lower states in our DFT code, 5 runs (214 to 216 atoms): 213 to 574 s each on 32 vCPUs (AMD EPYC, Intel Xeon).", "LC-ωPBE single point with a search for lower states in our DFT code, 5 runs (214 to 216 atoms): 118 to 240 s each on one H200.", "r²SCAN displacements of hydrogen in our DFT code, 3 runs (216 atoms): 1,297 to 1,494 s each on 16 vCPUs (AMD EPYC, Intel Xeon)."]}